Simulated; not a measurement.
{"formula": "Ti3O3N2", "space_group": "Cmcm", "property": "point defect", "of": {"defect": "C on N's site"}, "method": {"name": "HSE06 supercell at one k-point, with the atoms held where r²SCAN left them after a search in PBEsol, and corrected for its size", "program": "VASP 6.6.1, with our DFT code for the band gap and the permittivities, and pydefect 0.10.1 for the correction", "known_error": "Only two deep acceptors' levels were checked, which were 0.06 and 0.13 eV deeper than measured."}, "notes": ["Charges from +3 to −1 were calculated, in a supercell of 80 atoms whose images lie 9.7 Å apart. There, at one mean-value k-point, away from Γ, VASP relaxed 15 defect structures with PBEsol, and then, with r²SCAN, the best at each charge that the defect held. A relaxation stops, often at its first step in the second functional, once it is predicted to gain under 4 meV more in the first or 8 meV in the second, and that gain is counted. One that runs out of steps may have up to 50 meV left. The size correction (after Kumagai and Oba) uses a static permittivity of 22 to 58 by axis.", "In such a compound of Ti, HSE06's gap may be too wide as well as too narrow, and the levels' depths err with it.", "The remaining notes are on the crystal's structure and ground state.", "The gap in r²SCAN is typically 20 to 30% too narrow, by our tests."], "caution": "Some of these results are doubtful; see the notes after them.", "structure": {"cell": {"a": 3.814, "b": 9.749, "c": 9.833}, "sites": [["Ti", "4c", 0, 0.1992, 0.25], ["Ti", "8f", 0, 0.1433, 0.5528], ["O", "4c", 0, 0.7511, 0.25], ["O", "8f", 0, 0.0449, 0.118], ["N", "8f", 0, 0.3071, 0.0772]], "relaxed_in": "r²SCAN", "starting_structure": "a calculated one from the Materials Project"}, "values": {"host_band_gap_eV": 2.73, "stable_charges": [3, -1], "further_charges_may_be_stable": true, "transition_levels": [{"charges": "+3/-1", "above_valence_band_eV": 1.62, "below_conduction_band_eV": 1.11}]}, "ground_state": {"method": "r²SCAN", "program": "our DFT code", "energy_above_hull_meV_per_atom": 14, "magnetic_order": "none"}, "notes_on_the_results": {"notes": ["VASP then ran HSE06 on five of the defect's structures and on the perfect cell, with the atoms held. Those are the states that were stable in r²SCAN or might become so, and the hybrid hasn't tested any other charge. The valence-band top is the perfect cell's highest level, moved by r²SCAN's step from its k-point to the true top, and the gap of 2.7 eV is HSE06's by our DFT code.", "As the Fermi level rises through the gap, the defect's charge goes from +3 to −1. (+3/−1) lies 1.62 eV above the valence-band top and 1.11 eV below the conduction-band bottom. It takes more than one electron at once (negative U), and there the charge +2 lies 0.24 eV higher, +1 lies 0.62 eV higher and 0 lies 0.82 eV higher.", "Counting from the valence-band top, the study from r²SCAN's energies, in the same gap, has (+3/−1) at 1.44 eV.", "At a charge of −1, it has 4 Ti at 1.98 to 2.04 Å, where N had 4 Ti at 1.98 to 2.05 Å. At a charge of +3, it has 1 N at 1.30 Å and 2 Ti at 2.01 to 2.08 Å, where N had 4 Ti at 1.98 to 2.05 Å (of which 2 Ti are now 2.45 to 2.57 Å away), and lies 0.7 Å off the site, and one N atom has moved 0.7 Å towards the defect's site.", "No charge more positive than +3 was calculated, though it may reach one, so a level may be missing. Only the nearest neighbours are listed, so longer bonds may be left out.", "Another form of this crystal is 4 meV per atom lower, so this one may be unstable to a distortion that this supercell can't hold."]}, "run_times": {"this_property": ["Our DFT code, r²SCAN single point (16 atoms, 48 k-points): 15 s on 4 vCPUs (Intel Xeon).", "Our DFT code, HSE06 single point with band energies (16 atoms, 81 k-points, bands at 3 k-points): 98 s on 16 vCPUs (AMD EPYC).", "Our DFT code, r²SCAN single point with band energies (16 atoms, 108 k-points, bands at 4 k-points): 11 s on 4 vCPUs (AMD EPYC).", "Our DFT code, r²SCAN DFPT Γ-point phonons, permittivity and Born charges with their ground state (16 atoms, 80 k-points, further k-points of its own for the field's response): 36 s on 16 vCPUs (AMD EPYC).", "pydefect, finite-size charge corrections, 20 runs: 2 to 3 s each on 4 vCPUs, summing to 46 s.", "Its runs, timed or not, include those on the perfect crystal, and the semilocal search for the defect's structures."]}}